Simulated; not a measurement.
{"formula": "C13H12ClN3O3S", "space_group": "P-1", "property": "effective masses", "method": {"name": "r²SCAN+rVV10 without spin–orbit coupling or phonons, as the bare bands' conductivity masses, averaged over each edge's carriers at 300 K", "program": "The DFT code and BoltzTraP2 26.3.1"}, "notes": ["A carrier's mass is the harmonic mean over directions.", "The distance to the next band is the least at one k-point, among the states within 0.1 eV of the edge.", "A density-of-states mass gives the effective density of states at 300 K, and can lie under the conductivity mass where a band isn't parabolic.", "Values are capped at 50 mₑ. A heavier mass is only rough, and the interpolation's noise can make it far too light.", "Coordinates of k are in the reciprocal axes of the conventional cell.", "The remaining notes are on the crystal's structure and ground state.", "In a crystal of molecules, the gap in r²SCAN+rVV10 was typically 35 to 45% narrower than by G₀W₀ in our tests."], "caution": "Some of these results are doubtful; see the notes after them.", "structure": {"cell": {"a": 7.79, "b": 9.253, "c": 9.997, "alpha": 90.12, "beta": 108.35, "gamma": 103.96}, "sites": [["C", "2i", 0.0074, 0.2937, 0.4162], ["C", "2i", 0.0316, 0.6549, 0.7197], ["C", "2i", 0.1081, 0.6959, 0.5034], ["C", "2i", 0.1867, 0.6004, 0.7764], ["C", "2i", 0.1894, 0.8967, 0.1136], ["C", "2i", 0.2046, 0.1494, 0.5743], ["C", "2i", 0.2139, 0.9492, 0.9891], ["C", "2i", 0.2245, 0.9972, 0.2278], ["C", "2i", 0.263, 0.6398, 0.5598], ["C", "2i", 0.2729, 0.1014, 0.9836], ["C", "2i", 0.303, 0.5939, 0.6962], ["C", "2i", 0.3053, 0.1947, 0.1037], ["C", "2i", 0.3871, 0.1079, 0.6012], ["H", "2i", 0.0616, 0.3415, 0.2203], ["H", "2i", 0.074, 0.729, 0.3968], ["H", "2i", 0.1868, 0.8735, 0.8979], ["H", "2i", 0.2011, 0.9582, 0.3244], ["H", "2i", 0.2175, 0.5638, 0.8825], ["H", "2i", 0.2441, 0.2484, 0.4003], ["H", "2i", 0.2885, 0.1468, 0.8871], ["H", "2i", 0.3502, 0.6278, 0.497], ["H", "2i", 0.3687, -0.0081, 0.627], ["H", "2i", 0.3849, 0.3767, 0.0032], ["H", "2i", 0.4418, 0.1245, 0.513], ["H", "2i", 0.4888, 0.1789, 0.6934], ["O", "2i", 0.1049, 0.1088, 0.6474], ["O", "2i", 0.4077, 0.4782, 0.3325], ["O", "2i", 0.4534, 0.396, 0.842], ["N", "2i", 0.1645, 0.2385, 0.4652], ["N", "2i", 0.2828, 0.1448, 0.2235], ["N", "2i", 0.3588, 0.3491, 0.0953], ["S", "2i", 0.4984, 0.4715, 0.2292], ["Cl", "2i", 0.1146, 0.7067, 0.1275]], "relaxed_in": "r²SCAN+rVV10", "starting_structure": "a measured one from the Crystallography Open Database"}, "values": {"electron_mass_mₑ": 6.3, "electron_masses_by_direction_mₑ": {"at 17° from [111]": 3.9, "at 20° from b": 5.5, "at 18° from [10−1]": 26}, "electron_density_of_states_mass_mₑ": 7.1, "effective_density_of_conduction_states_at_300_K_per_cm3": 4.7e+20, "conduction_bottom_at": "zone-boundary point k = (0.5, −0.5, 0)", "distance_to_the_next_conduction_band_eV": 0.08, "hole_mass_mₑ": 34, "hole_masses_by_direction_mₑ": {"at 17° from [101]": 14, "at 6° from the normal to the ac plane": "over 50", "at 3° from [10−1]": "over 50"}, "hole_density_of_states_mass_mₑ": 16, "effective_density_of_valence_states_at_300_K_per_cm3": 1.6e+21, "valence_top_at": "zone-boundary point k = (−0.5, 0.5, 0.5)", "distance_to_the_next_valence_band_eV": 0.07}, "ground_state": {"method": "r²SCAN+rVV10", "program": "dft", "energy_above_hull_meV_per_atom": 262, "magnetic_order": "none"}, "notes_on_the_results": {"notes": ["Holes, whose edge lies at the zone-boundary point k = (−0.5, 0.5, 0.5): 14.5 mₑ at 17° from [101], 70 at 6° from the normal to the ac plane and 180 at 3° from [10−1], with a harmonic mean of 33.8. Their density-of-states mass, with all bands and valleys, is 16.2 mₑ. At the edge's own wavevector, the next band lies 0.10 eV lower. Among the states within 0.1 eV of the edge, that vertical distance falls to about 0.07 eV.", "HSE06 puts the valence top at zone-boundary point k = (0, 0.5, 0), so the holes' masses may differ from these."], "on_the_method": {"known_error": "We have no test on crystals of molecules or on bands as narrow as its electrons' and holes', whose masses depend strongly on the functional, and whose real carriers often hop as small polarons."}}, "run_times": {"this_property": ["r²SCAN+rVV10 single point with band energies, 5 runs (66 atoms, 18 k-points): from 19 s (bands at 46 k-points) to 1.7 min (bands at 320 k-points) on 16 vCPUs (Intel Xeon), summing to 5.2 min.", "BoltzTraP2, band interpolation and Boltzmann transport (66 atoms, 8 bands, 307 irreducible k-points): 4 s on 4 vCPUs (AMD EPYC).", "Together these used 83 vCPU-minutes."]}}